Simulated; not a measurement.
{"formula": "CsSmSiS4", "space_group": "P2_12_12_1", "property": "point defect", "of": {"defect": "S on Si's site"}, "method": {"name": "r²SCAN+rVV10 supercell at one k-point, searched from several starting structures in PBEsol, corrected for its size, and set against HSE06's band edges", "program": "VASP 6.6.1, with our DFT code for the band edges and the permittivity, and pydefect 0.10.1 for the correction"}, "notes": ["Charges from +2 to −2 were calculated, in a supercell of 112 atoms whose images lie 13.4 Å apart. There, at one mean-value k-point, away from Γ, VASP relaxed 19 defect structures with PBEsol, and then, with r²SCAN+rVV10, the best at each charge that the defect held. A relaxation stops, often at its first step in the second functional, once it is predicted to gain under 4 meV more in the first or 8 meV in the second, and that gain is counted. One that runs out of steps may have up to 50 meV left. The size correction (after Kumagai and Oba) uses a static permittivity of 6.3 to 11.0 by axis.", "Only the nearest neighbours are listed, so longer bonds may be left out.", "The remaining notes are on the crystal's structure and ground state.", "Sm is calculated as trivalent, with its 4f electrons held in the core, so their moment and levels are left out. Its PAW file is pslibrary's, regenerated with an added f projector that was set by agreement with VASP.", "Sm's empty 4f level may really lie below the conduction band, and narrow the gap.", "The gap in r²SCAN+rVV10 is usually too narrow, unless a real 4f level lies inside it."], "caution": "Some of these results are doubtful; see the notes after them.", "structure": {"cell": {"a": 6.378, "b": 6.708, "c": 17.629}, "sites": [["Cs", "4a", -0.0032, 0.0098, 0.0325], ["Sm", "4a", 0.2069, 0.5164, 0.728], ["Si", "4a", 0.2109, 0.0182, 0.3353], ["S", "4a", 0.0517, 0.5147, 0.0933], ["S", "4a", 0.0698, 0.7489, 0.8564], ["S", "4a", 0.1061, 0.246, 0.8482], ["S", "4a", 0.1181, 0.0651, 0.221]], "relaxed_in": "r²SCAN+rVV10", "starting_structure": "a measured one from the Crystallography Open Database"}, "values": {"stable_charges": null, "transition_levels": null, "formation_energy_with_fermi_level_at_valence_band_top_eV": null, "formation_energy_with_fermi_level_in_mid_gap_eV": null}, "ground_state": {"method": "r²SCAN+rVV10", "program": "our DFT code", "energy_above_hull_meV_per_atom": 0, "magnetic_order_without_4f_moments": "none"}, "notes_on_the_results": {"notes": ["The band edges are HSE06's, by our DFT code, 3.8 eV apart. Aligned by the mean electrostatic potential, HSE06's valence-band top lies 0.41 eV below r²SCAN+rVV10's, and its conduction-band bottom 0.23 eV above r²SCAN+rVV10's, whose gap is 3.17 eV with the supercell's settings. The 4f electrons of Sm are held in the core, so any band edge, level or trapping that they would bring is left out. Unless it is said below, a deep level stays put while those edges move, so its depth changes by that edge's shift.", "The defect's levels aren't settled, since at a charge of +2 a run didn't finish or didn't settle.", "The study goes on without counting those runs of the defect, so none of the numbers below is settled. As the Fermi level rises through the gap, the defect's charge goes from +2 to +1, then 0, then −1, then −2. (+2/+1) lies 1.00 eV above the valence-band top and 2.82 eV below the conduction-band bottom. (+1/0) lies 1.14 eV above the valence-band top and 2.68 eV below the conduction-band bottom. (0/−1) lies 2.29 eV above the valence-band top and 1.53 eV below the conduction-band bottom. (−1/−2) lies 2.42 eV above the valence-band top and 1.40 eV below the conduction-band bottom.", "At a charge of +2, it has 4 S at 1.98 to 2.04 Å, where Si had 4 S at 2.10 to 2.13 Å. At a charge of +1, with one unpaired electron and 51% of the atoms' spin on one S, it has 4 S at 2.04 to 2.45 Å, where Si had 4 S at 2.10 to 2.13 Å. At a charge of 0, it has 3 S at 2.07 to 2.10 Å, where Si had 4 S at 2.10 to 2.13 Å (of which 1 S is now 2.77 Å away), and lies 0.4 Å off the site. At a charge of −1, with one unpaired electron and 84% of the atoms' spin on two S, it has 2 S at 2.07 to 2.09 Å, where Si had 4 S at 2.10 to 2.13 Å (of which 2 S are now 2.70 to 2.82 Å away), and lies 0.8 Å off the site. At a charge of −2, it has 2 S at 2.08 to 2.12 Å, where Si had 4 S at 2.10 to 2.13 Å (of which 2 S are now 2.72 to 3.48 Å away), and lies 1.0 Å off the site.", "Formation energy, not settled: 1.72 eV with the Fermi level in mid-gap (−0.42 eV at the valence-band top and −1.20 eV at the conduction-band bottom), under the conditions of growth that favour the defect most, with chemical potentials, counted from the elements at 0 K, of 0.00 eV for S and −2.93 eV for Si, in equilibrium with solid CsS₃ from the Materials Project and solid SmS₂ from the Materials Project. Under the conditions that favour it least, it costs 4.56 eV more. Where the energy is below zero, the defect would form until it had moved the Fermi level. The competing phases have Sm only as trivalent, so a real phase with another valence could raise the defect's least cost.", "At a charge of −1 the defect can capture a hole from the valence-band top, which frees 2.29 eV. Its luminescence isn't settled, since its levels aren't, so these numbers are only for information. The atoms then move, by 6.0 amu^½ Å in mass-weighted distance, and give 1.25 eV to phonons, so the emission peaks at 1.05 eV. Of that relaxation, 0.16 eV is the correction for the cell's size, mostly for the ions' polarisation beyond it. The motion and its forces are only those within the cell. By the forces that set off that motion, the phonons' mean energy is 24 meV, and so the Huang–Rhys factor is 52. That makes the band 0.41 eV wide at half its height in the cold, and 0.62 eV at 300 K. The two states' parabolas cross 0.22 eV up, which is the classical barrier to capture without light. Any error in HSE06's gap passes into these energies.", "At a charge of +2 at least one starting structure didn't settle, or rearranged the whole cell, and is left out."], "on_the_method": {"known_error": "This sort of defect wasn't checked systematically, but donors' levels deeper than 0.1 eV were 0.4 eV from measured ones on average, and anion vacancies' 0.6 eV; formation energies were 0.5 eV off for Schottky and Frenkel pairs, nearly all in halides, and a like calculation of neutral oxygen vacancies was 0.8 eV off."}}, "run_times": {"this_property": ["Our DFT code, r²SCAN single point, 2 runs (28 atoms): 24 s (12 k-points) and 89 s (60 k-points) on 4 vCPUs (Intel Xeon).", "Our DFT code, r²SCAN single point with band energies, 3 runs (28 atoms): from 26 s (12 k-points, bands at 13 k-points) to 70 s (36 k-points, bands at 4 k-points) on 4 vCPUs, summing to 2.3 min.", "Our DFT code, HSE06 single point with band energies (28 atoms, 8 k-points, bands at 2 k-points): 3.4 min on 32 vCPUs (Intel Xeon).", "Our DFT code, r²SCAN DFPT Γ-point phonons, permittivity and Born charges with their ground state (28 atoms, 12 k-points, 72-point k-mesh for the field's response in a reduced basis): 9.1 min on 16 vCPUs (AMD EPYC).", "pydefect, finite-size charge corrections, 18 runs: 2 to 3 s each on 4 vCPUs, summing to 48 s.", "Its runs, timed or not, include those on the perfect crystal, and any on an element, but not those behind its hull of competing phases."]}}